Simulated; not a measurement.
{"formula": "Mn3NiIr4", "space_group": "Pmmm", "property": "electric field gradients and quadrupole couplings", "method": {"name": "r²SCAN", "program": "our DFT code", "known_error": "These runs use our DFT code's usual PAW data, as the ground state did."}, "notes": ["The gradients are for atoms at rest. Vzz is the tensor's principal value of largest size. A coupling is the size of eQVzz/h, for the isotope's tabulated quadrupole moment Q (Stone, IAEA, INDC(NDS)-0833, 2021). A site's number counts its element's sites in the structure's order.", "Spin–orbit coupling is left out, which can move the gradients at and beside Ir. In our tests it moved some heavy elements' by next to nothing, and Bi's in Bi₂Se₃ by over half.", "The gradients are those of the magnetic state, whose order, uneven filling of the orbitals or slight distortion can give a site a gradient or an asymmetry that the structure's symmetry forbids. Where it makes a site's atoms differ, the largest is given. An NQR line leaves out the hyperfine field of that order, which would split it.", "The remaining notes are on the crystal's structure and ground state.", "r²SCAN can give a metal moments that are too large, or that the real one lacks, and can choose the wrong order.", "r²SCAN's large moments on Mn made several metals' volumes over 5% too large in our tests."], "caution": "Some of these results are doubtful; see the notes after them.", "values": {"sites": {"Mn1": {"Vzz_1e21_V_per_m2": 1.35, "asymmetry": 0.49, "isotope": "55Mn", "quadrupole_coupling_size_MHz": 10.7, "highest_NQR_line_MHz": 3.09}, "Mn2": {"Vzz_1e21_V_per_m2": -0.94, "asymmetry": 0.18, "isotope": "55Mn", "quadrupole_coupling_size_MHz": 7.49, "highest_NQR_line_MHz": 2.23}, "Ni": {"Vzz_1e21_V_per_m2": 1.4, "asymmetry": 0.27, "isotope": "61Ni", "quadrupole_coupling_size_MHz": 5.49, "highest_NQR_line_MHz": 2.77}, "Ir1": {"Vzz_1e21_V_per_m2": 13.4, "asymmetry": 0.37, "Vzz_axis": "along a", "isotope": "191Ir", "quadrupole_coupling_size_MHz": 265, "highest_NQR_line_MHz": 135}, "Ir2": {"Vzz_1e21_V_per_m2": 6.47, "asymmetry": 0.65, "Vzz_axis": "along a", "isotope": "191Ir", "quadrupole_coupling_size_MHz": 128, "highest_NQR_line_MHz": 68.1}, "Ir3": {"Vzz_1e21_V_per_m2": 8.63, "asymmetry": 0.21, "Vzz_axis": "along a", "isotope": "191Ir", "quadrupole_coupling_size_MHz": 170, "highest_NQR_line_MHz": 85.8}}}, "structure": {"cell": {"a": 3.603, "b": 3.833, "c": 7.683}, "sites": [["Mn", "1a", 0, 0, 0], ["Mn", "2r", 0, 0.5, 0.2548], ["Ni", "1c", 0, 0, 0.5], ["Ir", "1f", 0.5, 0.5, 0], ["Ir", "1h", 0.5, 0.5, 0.5], ["Ir", "2s", 0.5, 0, 0.2521]], "relaxed_in": "r²SCAN", "starting_structure": "a calculated one from the Alexandria database"}, "ground_state": {"method": "r²SCAN", "program": "our DFT code", "energy_above_hull_meV_per_atom": 15, "magnetic_order": "ferrimagnetic"}, "notes_on_the_results": {"notes": ["By Löwdin's projections in our DFT code, Ir1's d orbitals hold 8.04 electrons, and dxy + dx²−y² − (dxz + dyz)/2 − dz² is −0.11, with z along the axis of Vzz; Ir2's d orbitals hold 8.01 electrons, and dxy + dx²−y² − (dxz + dyz)/2 − dz² is −0.12, with z along the axis of Vzz; Ir3's d orbitals hold 8.03 electrons, and dxy + dx²−y² − (dxz + dyz)/2 − dz² is −0.12, with z along the axis of Vzz. These counts move charge from anions to cations, so they compare only between sites with like neighbours, and to about 0.03 electron. A positive imbalance makes Vzz more positive, but uneven p orbitals, which aren't counted, often outweigh it.", "The gradient at Ir1, Ir2 and Ir3 is less sure than the known error says.", "The gradient at Ni is less sure than the known error says. In our repeats of gradients over 0.3 × 10²¹ V/m² that passed our other checks, our DFT code's and VASP's sizes differed by over a quarter at 17 of 48 sites of Ni, against 4% of the sites of most other elements.", "At Mn1, Mn2 and Ni, a coarser mesh of k-points may change the gradient by up to a quarter, or by 0.04 × 10²¹ V/m² where it is small."]}, "run_times": {"this_property": ["Our DFT code, r²SCAN single point with electric field gradients (8 atoms, 3,762 k-points, spin-polarised): 62 s on 16 vCPUs (Intel Xeon).", "Our DFT code, r²SCAN single point with electric field gradients on a coarser k-mesh as a check (8 atoms, 1,716 k-points, spin-polarised): 48 s on 16 vCPUs (Intel Xeon).", "Our DFT code, r²SCAN single point (8 atoms, 880 k-points, spin-polarised): 60 s on 16 vCPUs (AMD EPYC).", "Together these used 45 vCPU-minutes."]}}